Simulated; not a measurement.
{"formula": "CaP2O6", "space_group": "Cc", "property": "band gap under pressure", "method": {"name": "r²SCAN, from cells of slightly less and more volume with the shape and atoms relaxed, at 0 K", "program": "dft", "known_error": "In our tests of r²SCAN on nine mostly stiff crystals without moments, the gap's dE/d ln V was on average 1.0 eV from the measured one and its dE/dP 7 meV per GPa, though a soft crystal's error per GPa can be many times that."}, "notes": ["The remaining notes are on the crystal's structure and ground state.", "The gap in r²SCAN is typically 20 to 30% too narrow, by our tests."], "structure": {"cell": {"a": 9.571, "b": 9.497, "c": 10.398, "beta": 93.37}, "sites": [["Ca", "4a", 0, 0.008, 0], ["Ca", "4a", 0.1739, 0.3197, 0.4835], ["P", "4a", 0.1836, 0.3122, 0.9131], ["P", "4a", 0.3776, 0.0138, 0.5965], ["P", "4a", 0.4126, 0.2676, 0.7495], ["P", "4a", 0.4378, 0.2337, 0.2435], ["O", "4a", 0.0275, 0.1778, 0.3404], ["O", "4a", 0.0656, 0.3578, 0.8064], ["O", "4a", 0.1259, 0.215, 0.0074], ["O", "4a", 0.2446, 0.0808, 0.5447], ["O", "4a", 0.26, 0.4433, 0.9535], ["O", "4a", 0.2839, 0.2179, 0.8285], ["O", "4a", 0.3368, 0.1081, 0.1954], ["O", "4a", 0.3612, 0.3631, 0.6422], ["O", "4a", 0.3682, 0.3155, 0.3442], ["O", "4a", 0.4607, 0.1214, 0.6945], ["O", "4a", 0.4809, 0.0404, 0.0087], ["O", "4a", 0.4937, 0.311, 0.1324]], "relaxed_in": "r²SCAN", "starting_structure": "a measured one from the Crystallography Open Database"}, "values": {"gap_slope_with_pressure_meV_per_GPa": 49.9, "gap_slope_with_log_volume_eV": -3.15, "least_direct_gap_slope_with_log_volume_eV": -3.43, "hydrostatic_bulk_modulus_GPa": 63.2}, "ground_state": {"method": "r²SCAN", "program": "dft", "energy_above_hull_meV_per_atom": 0, "band_gap_eV": 6.49, "magnetic_order": "none"}, "notes_on_the_results": {"notes": ["With 2% less and more volume (steps of 0.02 in ln V), and the shape and atoms relaxed, the pressure changes by +1.33 and −1.20 GPa, which is a bulk modulus of 63.2 GPa. Each 1% of volume changes a by 0.30%, b by 0.17% and c by 0.54%, and the angles too.", "The r²SCAN gap changes by +61 meV when squeezed and by −65 meV when stretched, so dE/d ln V is −3.15 eV and dE/dP is 49.9 meV per GPa.", "The least direct gap changes by +65 meV when squeezed and by −73 meV when stretched, so its dE/d ln V is −3.43 eV and its dE/dP is 54.3 meV per GPa."]}, "run_times": {"this_property": ["r²SCAN relaxation in a fixed cell, 7 runs (36 atoms, 96 k-points): from 54 s (4 steps) to 82 s (6 steps) on 16 vCPUs (AMD EPYC), summing to 8.2 min.", "r²SCAN single point with band energies, 3 runs (36 atoms, 24 k-points, bands at 31 k-points): 19 to 23 s each on 16 vCPUs (AMD EPYC), summing to 64 s.", "Together these used 2.5 vCPU-hours."]}}